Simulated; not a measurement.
{"material": "amorphous Ta₂O₅ on InGaP₂", "family": "amorphous insulators on silicon, germanium and other cubic channels", "design": {"channel": "InGaP2", "host": "Ta", "guest": null, "share": 0.5, "nitrogen": 0}, "what": "band alignment of amorphous Ta₂O₅ and InGaP₂(001), as the mean of 10 stacks", "method": "A stack is periodic, with two abrupt interfaces on InGaP₂(001), and has no native oxide, interlayer, hydrogen or fixed charge. Both of the channel's faces end in Ga and In. The insulator has just enough extra anions to take the electrons of the faces' cut bonds. The channel is an unstrained, ordered cell of eight atoms, and not a random alloy. The insulator was melted and quenched between the faces by the learned potential PET-MAD, with every mass set to 25 u, under restraints that keep the channel whole, its back bonds free of anions, the anions apart and the film unpolarised. Then r²SCAN relaxed it for up to about eight steps at one k-point, with the channel's inner planes held, and lined up the two sides by the potentials at their atoms. The insulator's edges are medians over 6 cells of the glass alone, which PET-MAD quenched and r²SCAN relaxed. They are from PBE0 with 1/ε∞ of exact exchange, in one snapshot of PET-MAD's zero-point and 300 K vibrations. The channel's edges are HSE06's at r²SCAN's lattice, with the valence edge raised as spin–orbit coupling raises r²SCAN's. The code is our DFT code, but for the channel's lattice and spin–orbit shift and the glass's ε∞, which are VASP's. The optical permittivity is from r²SCAN in VASP.", "check_against_measurements": {"summary": "This method failed its check, against internal photoemission from one group on 12 channels and photoemission from seven groups on silicon. Between channels, a change in the insulator's conduction edge over the channel's valence edge was 0.68 eV off (root mean square), where 0.5 was allowed and predicting no change gives 0.70. A change of insulator was 0.69 eV off for electrons, against 0.64, and 0.87 for holes, against 0.92. Without silica, both were about twice as far off as predicting no change. Against internal photoemission, the conduction edges of insulators other than silica lay 0.5 eV too low on silicon, on average, and 0.5 eV too high on germanium. Barriers for holes were 0.7 eV too high on average, and Al₂O₃'s and HfO₂'s on silicon 0.9 to 2.3 eV too high. Nine of the alloy channels weren't compared, SiGe among them. The channel's gap, which the barrier for electrons subtracts, is unchecked, as are the density, the permittivity and the bonds.", "properties": {}}, "caveats": ["The potential feels no long-range field, and it sets where the ions near the interface end up, and so the interface's dipole. Melting eight pairs again in r²SCAN moved their mean barriers by up to 0.7 eV, and the standard errors leave that out.", "A stack has a gap if r²SCAN gives it over 0.3 eV at its one k-point. The others are averaged in, and the mean is unsound if they are the majority.", "By our own rule, a cell is partly crystallised if its cations' strongest Bragg peak is over half a perfect crystal's. Glassy ones have 0.15 to 0.4 of it, and some lie between.", "The hybrid's gaps of these glasses can miss those of real films by about 2 eV either way. Silica's is 9.9 eV against a measured 8.9 (Afanas'ev and Stesmans, 2000)."], "percent_of_stacks_with_a_gap": 100.0, "channel_gap_ev": 1.741, "values": {"electron_barrier_ev": 1.179, "hole_barrier_ev": 2.759, "insulator_gap_ev": 5.679, "density_g_cm3": 6.855, "optical_permittivity": 3.909}, "standard_errors_of_sampling": {"electron_barrier_ev": 0.105, "hole_barrier_ev": 0.112, "insulator_gap_ev": 0.109, "density_g_cm3": 0.17, "optical_permittivity": 0.118}, "standard_deviation_between_stacks_ev": 0.291, "with_the_glass_edges_from": {"r2scan": {"electron_barrier_ev": 0.457, "hole_barrier_ev": 1.814}, "hse06": {"electron_barrier_ev": 0.836, "hole_barrier_ev": 2.491}, "dielectric_dependent_pbe0_at_rest": {"electron_barrier_ev": 1.221, "hole_barrier_ev": 2.918}}, "partly_crystallised_but_counted_with_the_rest": {"stacks": "0 of 10", "cells_of_the_glass": "0 of 6"}, "definitions": "The barrier for holes is the channel's valence edge less the insulator's, and that for electrons is the insulator's conduction edge less the channel's. By our own rule, the glass's valence edge passes over one filled level for every 20 anions, which in oxides usually puts it 0.2 to 0.7 eV under the highest, and with nitrogen can put it further. Its conduction edge passes over up to as many empty levels that are spread over fewer than ten atoms.", "run_times": ["r²SCAN and HSE06 on the channel's crystal in our DFT code (8 atoms): 85 s on 16 vCPUs (Intel Xeon).", "melt, quench and vibrations of the glass with PET-MAD, 6 runs (98 atoms): 900 to 1,981 s each on 4 vCPUs (AMD EPYC, Intel Xeon).", "r²SCAN relaxation of the glass in our DFT code, 6 runs (98 atoms): 135 to 507 s each on 16 vCPUs (AMD EPYC, Intel Xeon).", "levels of the glass in our DFT code, once with HSE06 and twice with dielectric-dependent PBE0, 6 runs (98 atoms): 205 to 414 s each on 16 vCPUs (AMD EPYC).", "melt and quench of the insulator on the channel with PET-MAD, 10 runs (226 atoms): 549 to 1,226 s each on 16 vCPUs (AMD EPYC, Intel Xeon).", "r²SCAN relaxation of the stack in our DFT code, 10 runs (226 atoms): 208 to 638 s each on 16 vCPUs (AMD EPYC, Intel Xeon)."]}